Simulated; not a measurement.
{"step": "Ru(CH2CHCHCH2)(PhEt)* → Ru(CH2CHCCH2)(PhEt)* + H*", "covered_by": "CO*, 10 in the cell, or 5.9 a nm²", "abbreviations": {"PhEt": "ethylbenzene, C8H10"}, "face": "Ru(10-15)", "about": "Part of a network of reactions for the thermal atomic layer deposition of Ru on itself. The slab was cut from the crystal at rev-vdW-DF2's lattice (a = 2.711, c = 4.276 Å), and is 7.2 Å thick, with its lowest 50% of atoms held. It has narrow (0001) terraces, between steps of both close-packed sorts. In rev-vdW-DF2's tests of this slab with Cl, CO and an adatom, a finer k-mesh than the energies' moved an energy of adsorption by up to 0.01 eV (0.6%), a wider cell (where the site was the same) by 0.01 eV (0.6%), and more held layers by 0.13 eV (7.0%), where the percentages are of those energies' mean size.", "method": "Plane-wave PAW DFT in our DFT code. rev-vdW-DF2 made the structures and vibrations, from starts that learned potentials proposed, and r²SCAN+rVV10, optB88-vdW and RPBE are single points on those structures. optB88-vdW is close kin to rev-vdW-DF2, so their agreement shows little. RPBE has no dispersion, so it binds large fragments too weakly, to the slab and to each other. A star marks what is adsorbed. Energies are electronic, with no zero-point energy unless they say so. PET-MAD ran with D3 dispersion. The slab is Ru100, with its lowest 50 atoms held, in a cell of 1.69 nm² by 25 Å, with a dipole correction. Its k-mesh is 2×2 shifted for structures and 2×2 shifted for energies, which are extrapolated from a Gaussian smearing of 0.2 eV. Each energy had a search for lower electronic states. rev-vdW-DF2's also tested for a magnet, and the other methods have spin only where it found one. In a bond or a structure the slab's atoms are marked (s) and the layer's (l), and z is from the slab's highest atom under the layer alone. Atoms count as bonded within 1.22 times the sum of their covalent radii plus 0.1 Å, and hollows of different stacking aren't told apart. Wavenumbers are with the slab held still, so by the reduced mass the stretch of a bond to one of its atoms is too low, by up to about half where that atom is much the lighter. The layer is held still too, so the stretch of a heavy atom's bond to one of its light atoms can be several times too low. The layer's copies are spectators, and whatever the equation names is added to them. Every structure has that same count, which stay whole on the slab but are arranged anew, and its energy is taken against the layer alone, as its own search arranged it, which needn't be the lowest way. What is added can squeeze the spectators into the rest of a small cell, which can cost more than on a wide face at this coverage. Only a metal atom that is added, bare or in a complex, may bond to spectators, and not if one of its ligands is their like. Any other bond to one counts as another species, and so as another step. Whether such a layer would form, or last at a process's temperature, isn't tested here. Each reactant and product is at its lowest found, in a cell of its own with the whole layer. But Ru(CH2CHCHCH2)(PhEt)* was sought by landing the free molecule, so a lower form may lie behind a barrier. A path may pass through such a form, and the values still count from the given one.", "the_layer_alone_in_rev-vdW-DF2": {"copies_by_their_bonds": {"C to 2 Ru": 10}}, "search": "The learned potential PET-MAD began 18 scans and 40 guesses with the bonds half made, tried tops in 80 further arrangements of the spectators, and refined the lowest. DFT tried 3 of its lowest paths, and a lower one may exist. Moves between sites, of the spectators too, are taken to be faster than the step.", "known_errors": ["Against 15 barriers of small molecules on Ru, Rh, Ir and NiAl, derived from measurements (three are those of functionals that match molecular beams, one of them RPBE), the mean absolute error was 0.41 eV (46% of the mean size) in rev-vdW-DF2, 0.50 (55%) in r²SCAN+rVV10, 0.35 (39%) in optB88-vdW and 0.16 (18%) in RPBE. On average rev-vdW-DF2 put the 7 from the gas 0.56 eV (77%) too low, the 5 splittings on the surface 0.29 eV (31%) too low and the 3 recombinations 0.28 eV (22%) too high. In rev-vdW-DF2, 29 differences between them of over 0.2 eV (0.87 on average) were 58% off, and 86% had the right sign. So rev-vdW-DF2 missed our pass mark (0.2 eV and 25%, with differences under 50% off and 85% right in sign). RPBE met it. Trends between faces are barely tested. No measured case had a halogen, a precursor or a large ligand, or was on Mo or a silicide.", "In all 26 whole reactions that were checked against tabulated enthalpies (of metal halides, carbonyls and RuO₄), all four methods put the way from the gaseous precursor to the film too far uphill, by a mean 1.6 to 1.9 eV a molecule (47% to 57% of the mean size). Their spread doesn't show this error, and how it's shared among the steps is unknown.", "That check is of clean faces. Among spectators only two values were checked, water's binding among O on Ru and CO's barrier to burning among O on Rh (with 0.44 of a layer, against the measured 0.5), and the mean absolute error was 0.18 eV (20% of the mean size) in rev-vdW-DF2, 0.33 (37%) in r²SCAN+rVV10, 0.18 (21%) in optB88-vdW and 0.27 (30%) in RPBE. These are too few for a pass.", "A lower arrangement may exist. A fragment that is no step's reactant has seldom had such a start.", "Of 161 random states and tops on covered faces, a search twice as long from another seed found one lower by over 0.1 eV for 29 (18%), by 1.12 eV at most, and only a higher one for 25. It found one for 1 of the 2 that had none.", "In 14 random cases with no spin in the narrower cells, VASP's r²SCAN+rVV10 gave the saddles' heights over their two ends within 0.008 eV of this program's on average (1.0% of their mean size), and 0.04 eV at worst."], "outcome": "The top is a saddle that was converged on DFT's forces, with a negative curvature along its mode. DFT relaxations from its two sides gave the structures before and after it. Those could stop at 0.05 eV/Å, so either may be a shelf and no true minimum.", "top_above_the_reactants_eV": {"covered": {"rev-vdW-DF2": 0.68, "r²SCAN+rVV10": 0.67, "optB88-vdW": 0.74, "RPBE": 0.78, "range": "0.11 eV, 15% of their mean size (0.07 eV without RPBE)"}}, "top_above_the_free_molecule_eV": {"covered": {"rev-vdW-DF2": -3.32, "r²SCAN+rVV10": -3.87, "optB88-vdW": -3.25, "RPBE": 0.85, "range": "4.72 eV, 167% of their mean size (0.62 eV without RPBE)", "signs": "differ, but only by RPBE's"}, "clean": {"rev-vdW-DF2": -4.59, "r²SCAN+rVV10": -5.13, "optB88-vdW": -4.37, "RPBE": -1.72}}, "rise_of_the_top_from_the_clean_face_eV": {"rev-vdW-DF2": 1.27, "r²SCAN+rVV10": 1.27, "optB88-vdW": 1.12, "RPBE": 2.57, "range": "1.45 eV, 93% of their mean size (0.15 eV without RPBE)", "signs": "agree"}, "rates": {"about": "By transition-state theory, at kT/h over the highest in free energy of the top and the two sides, with no tunnelling, diffusion or count of equivalent paths. Where two fragments meet, a constant is per site, and is to be multiplied by both coverages. The adsorbate's atoms vibrate harmonically on a rigid slab, with imaginary modes and those under 50 cm⁻¹ raised to that, which understates the entropy of what is loosely bound. They leave out the layer's own vibrations and the entropy of its arrangements. The products apart have no energy here, so no rise to them is counted.", "°C": [200, 300, 400], "forward": {"rev-vdW-DF2_zero_point_change_to_the_top_eV": -0.14, "rev-vdW-DF2_prefactor_over_the_top_at_300_°C_per_s": "2.8e+12", "log10_rate_constant_per_s": {"rev-vdW-DF2": [6.7, 7.7, 8.5], "r²SCAN+rVV10": [6.7, 7.8, 8.5], "optB88-vdW": [6.0, 7.2, 8.0], "RPBE": [5.6, 6.8, 7.7], "range": [1.1, 1.0, 0.8], "range_without_RPBE": [0.7, 0.6, 0.5]}}, "from_the_gas": {"about": "Of an ideal gas that is trapped at every collision, and then either leaves or takes this step, on 15 sites a nm². It assumes a free way to where the path begins, which may be a ready hole in the layer, so the real chance may be orders of magnitude lower.", "collisions_per_site_and_s_at_10_Pa": [5000.0, 4500.0, 4200.0], "log10_chance_per_collision_if_the_way_in_is_free": {"rev-vdW-DF2": [0.0, 0.0, 0.0], "r²SCAN+rVV10": [0.0, 0.0, 0.0], "optB88-vdW": [0.0, 0.0, 0.0], "RPBE": [-13.1, -11.8, -10.8], "range": [13.1, 11.8, 10.8], "range_without_RPBE": [0.0, 0.0, 0.0]}}}, "in_rev-vdW-DF2": {"apart": {"Ru(CH2CHCHCH2)(PhEt)*": "Ru to 5 Ru; C to 2 Ru (×3); C to 1 Ru (×2); H to 1 Ru", "H*": "H to 3 Ru"}, "along_the_path": {"before": {"eV_against_the_top_on_the_structures_mesh": -0.58, "parting_C7–H8_Å": 1.1, "bonded": "Ru to 5 Ru; C to 2 Ru (×3); C to 1 Ru (×2); H to 1 Ru"}, "top": {"eV_against_the_top_on_the_structures_mesh": 0.0, "parting_C7–H8_Å": 1.65, "bonded": "Ru to 5 Ru; C to 1 Ru (×3); C to 2 Ru (×2); H to 1 Ru"}, "after": {"eV_against_the_top_on_the_structures_mesh": -0.46, "parting_C7–H8_Å": 2.63, "bonded": "Ru to 5 Ru; C to 1 Ru (×3); C to 2 Ru (×2); H to 2 Ru"}}, "at_the_top": {"bonds_to_the_slab_Å": {"Ru1–Ru(s)": [2.69, 2.69, 2.71, 2.73, 2.79], "C2–Ru(s)": [2.29], "C5–Ru(s)": [2.12], "C7–Ru(s)": [2.11, 2.12], "H8–Ru(s)": [1.65], "C22–Ru(s)": [2.19, 2.43], "C24–Ru(s)": [2.21]}, "own_bonds_Å": {"C2–C5": 1.43, "C5–C7": 1.46, "Ru1–C9": 2.23, "C7–C9": 1.46, "C12–C16": 1.54, "Ru1–C19": 2.27, "C16–C19": 1.5, "Ru1–C20": 2.43, "C19–C20": 1.42, "C20–C22": 1.48, "C22–C24": 1.44, "C24–C26": 1.43, "Ru1–C28": 2.25, "C19–C28": 1.42, "C26–C28": 1.42}, "bader_charge_e": -0.23, "bader_charges_e": {"Ru1": 0.31, "C2": -0.19, "C5": -0.09, "C7": -0.24, "C9": -0.14, "C12": 0.03, "C16": 0.06, "C19": -0.05, "C20": -0.09, "C22": -0.17, "C24": -0.09, "C26": -0.05, "C28": -0.08}, "work_function_eV": {"the_layer_alone": 6.59, "with_it": 5.36}, "wavenumbers_cm-1": "711i 48 80 94 106 110 124 138 143 169 193 201 224 233 240 262 298 304 344 382 399 411 437 483 504 534 536 567 590 639 689 712 736 784 795 819 851 853 859 903 904 910 925 944 956 966 1002 1023 1029 1038 1046 1075 1135 1155 1179 1219 1235 1255 1282 1297 1309 1329 1360 1369 1403 1410 1428 1442 1448 1451 1473 1897 2575 2696 2939 2949 2969 2984 2989 2991 3014 3029 3040 3083 3098 3108 3150", "to_the_nearest_spectators_Å": ["H3–O(l) 2.19", "H21–O(l) 2.48", "H25–C(l) 2.56"], "structure_Å": "Ru1 0.00 0.00 0.73; C2 3.86 -3.60 1.78; H3 3.00 -4.26 1.85; H4 4.79 -3.99 2.23; C5 3.67 -2.18 1.88; H6 4.45 -1.53 2.28; C7 2.47 -1.63 1.25; H8 3.01 -0.07 1.34; C9 1.04 -1.83 1.48; H10 0.75 -2.05 2.51; H11 0.64 -2.62 0.81; C12 -2.97 1.04 4.21; H13 -3.24 2.06 3.89; H14 -3.89 0.56 4.59; H15 -2.25 1.11 5.03; C16 -2.41 0.22 3.04; H17 -3.16 0.17 2.24; H18 -2.20 -0.81 3.35; C19 -1.17 0.85 2.49; C20 -1.21 1.93 1.57; H21 -2.20 2.24 1.20; C22 -0.14 2.94 1.49; H23 -0.46 4.01 1.69; C24 1.14 2.56 2.03; H25 1.88 3.31 2.32; C26 1.26 1.25 2.59; H27 2.24 0.94 2.95; C28 0.13 0.47 2.93; H29 0.23 -0.36 3.63; Ru(s) -0.75 1.25 -1.64; Ru(s) 0.53 -1.15 -1.64; Ru(s) -2.01 -0.99 -0.82; Ru(s) 1.16 2.28 -0.15; Ru(s) 2.51 -0.12 -0.22; Ru(s) 3.75 -2.48 -0.21; Ru(s) -0.19 4.68 -0.21; O(l) 1.16 -5.41 2.14; O(l) -3.15 4.50 0.85; C(l) 2.58 5.28 0.83"}}, "notes": ["The two faces' tops are bound in unlike ways, so their difference includes a change of path."], "doubts": ["The barrier to getting through the layer from the gas has no estimate here, and may be what limits this step.", "Some of these results are doubtful; see the notes after them."], "notes_on_the_results": {"doubts": ["In rev-vdW-DF2 1 of 4 starts of Ru(CH2CHCHCH2)(PhEt)* didn't stay as they were. The lowest of those became Ru(PhEt)* + CH2CHCHCH2*, 0.79 eV below the given state, which may be short-lived.", "Ru(CH2CHCHCH2)(PhEt)* on the clean face has a ring that lies on the slab, and holds its Ru by only one carbon, so it's well on the way to splitting."]}, "run_times": ["a search for a fragment's layers with the learned potential PET-MAD (170 atoms): 7,143 s on 16 vCPUs (AMD EPYC).", "anneals by molecular dynamics, and relaxations with a learned potential, and not DFT (120 atoms): 60 s on one shared H100.", "relaxations with a learned potential, and not DFT (120 atoms): 2 s on one shared H100.", "rev-vdW-DF2 relaxation of a slab in our DFT code, 4 runs (120 atoms): 551 to 918 s each on 16 vCPUs (AMD EPYC, Intel Xeon).", "rev-vdW-DF2 single point on a slab in our DFT code, with a search for lower electronic states, 3 runs (120 to 149 atoms): 83 to 1,564 s each on 16 vCPUs (AMD EPYC, Intel Xeon).", "a search for a fragment's poses with the learned potential PET-MAD (129 atoms): 3,362 s on 16 vCPUs (Intel Xeon).", "a search for a step's saddles with the learned potential PET-MAD, 2 runs (129 to 149 atoms): 2,372 to 2,708 s each on 16 vCPUs (AMD EPYC, Intel Xeon).", "a search for a fragment's poses among spectators with the learned potential PET-MAD (149 atoms): 1,579 s on 16 vCPUs (Intel Xeon).", "rev-vdW-DF2 search for a saddle and its ends in our DFT code, with the learned potential PET-MAD choosing the steps (149 atoms): 6,989 s on 16 vCPUs (Intel Xeon).", "r²SCAN+rVV10 single point on a slab in our DFT code, with a search for lower electronic states, 2 runs (120 to 149 atoms): 385 to 1,995 s each on 16 vCPUs (AMD EPYC, Intel Xeon).", "optB88-vdW single point on a slab in our DFT code, with a search for lower electronic states, 2 runs (120 to 149 atoms): 139 to 231 s each on 16 vCPUs (Intel Xeon).", "RPBE single point on a slab in our DFT code, with a search for lower electronic states, 2 runs (120 to 149 atoms): 57 to 59 s each on 16 vCPUs (AMD EPYC).", "rev-vdW-DF2 force constants of an adsorbate by finite differences in our DFT code, 5 runs (149 atoms): 1,366 to 1,786 s each on 16 vCPUs (AMD EPYC)."]}